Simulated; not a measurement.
{"formula": "Co2Ir", "space_group": "C2/m", "property": "Mössbauer parameters", "of": {"nucleus": "193Ir"}, "method": {"name": "r²SCAN", "program": "dft", "known_error": "These runs use the DFT code's usual PAW data, as the ground state did."}, "notes": ["The hyperfine field rests on the calculated magnetic order, leaves out its orbital and dipolar parts, which can be as large, and isn't given as a value. It has hardly been tested at this nucleus, and may be several times off.", "Spin–orbit coupling is left out, which can move the gradients at and beside Ir. In our tests it moved some heavy elements' by next to nothing, and Bi's in Bi₂Se₃ by over half.", "The gradients are those of the magnetic state, whose order, uneven filling of the orbitals or slight distortion can give a site a gradient or an asymmetry that the structure's symmetry forbids.", "The remaining notes are on the crystal's structure and ground state.", "r²SCAN puts the magnetic metals Cr, Fe and Co too low in energy beside many of their compounds, so one that has been made can seem unstable, most of all where that element is among its competing phases.", "The magnetic orders were compared without spin–orbit coupling, which is strong on Ir, and can change which is lowest.", "r²SCAN can give a metal moments that are too large, or that the real one lacks, and can choose the wrong order."], "caution": "The crystal's structure or ground state is in some doubt; see the notes after the results.", "structure": {"cell": {"a": 8.138, "b": 3.68, "c": 5.185, "beta": 107.5}, "sites": [["Co", "2a", 0, 0, 0], ["Co", "2c", 0, 0, 0.5], ["Co", "4i", 0.3322, 0, 0.1625], ["Ir", "4i", 0.3375, 0, 0.6769]], "relaxed_in": "r²SCAN", "starting_structure": "a calculated one from the Alexandria database"}, "values": {"sites": {"Ir": {"isomer_shift_mm_per_s": 0.53, "quadrupole_splitting_mm_per_s": 0.58, "Vzz_1e21_V_per_m2": 3.44, "asymmetry": 0.8, "Vzz_axis": "at 48° to its shortest bond (to Co)", "contact_hyperfine_field_T": null}}}, "ground_state": {"method": "r²SCAN", "program": "dft", "energy_above_hull_meV_per_atom": 51, "magnetic_order": "ferromagnetic"}, "notes_on_the_results": {"notes": ["The parameters are for atoms at rest. Velocities are for the γ ray of 73 keV. The splitting has the sign of eQVzz, for the ground level's tabulated quadrupole moment Q of +751 mb (Stone, IAEA, INDC(NDS)-0833, 2021).", "At Ir the calculation gives a contact hyperfine field of −87.8 T, counted as positive along the crystal's net spin moment.", "By Löwdin's projections in the DFT code, Ir's d orbitals hold 8.12 electrons, and dxy + dx²−y² − (dxz + dyz)/2 − dz² is −0.06, with z along the axis of Vzz. These counts move charge from anions to cations, so they compare only between sites with like neighbours, and to about 0.03 electron. A positive imbalance makes Vzz more positive, but uneven p orbitals, which aren't counted, often outweigh it.", "The isomer shift is against Ir metal, from the density at the nucleus by a straight line that is fitted to the measured shifts of 7 sites. So few sites make the known error itself unsure, and five of them are complex ions, which we calculated in salts of our own choice.", "The remaining notes are on the crystal's structure and ground state.", "Another structure of this formula, one from Alexandria in space group Cm, lies 30 meV per atom below the crystal."]}, "run_times": {"this_property": ["r²SCAN single point with electric field gradients (6 atoms, 6,084 k-points, spin-polarised): 92 s on 16 vCPUs (Intel Xeon).", "r²SCAN single point with electric field gradients on a coarser k-mesh as a check (6 atoms, 2,304 k-points, spin-polarised): 75 s on 16 vCPUs (Intel Xeon).", "r²SCAN single point (6 atoms, 1,280 k-points, spin-polarised): 56 s on 16 vCPUs (AMD EPYC).", "Together these used 59 vCPU-minutes."]}}